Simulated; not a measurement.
{"formula": "CeNdS3", "space_group": "Pnma", "property": "orbital make-up of the electronic states", "method": {"name": "r²SCAN, with Löwdin's projections of the states", "program": "our DFT code", "known_error": "In our tests on 61 crystals, our DFT code and VASP agreed within 0.05 eV on a centre and 1 point on a share nine times in ten, but another choice of orbitals often changes a share by 10 to 60% of itself, and typically moves a centre by 0.1 eV, or by 0.3 for an early metal's d and 0.7 for a metal's p."}, "notes": ["Our DFT code projects the states on free atoms' orbitals, made orthogonal by Löwdin's method, and our own script averages over energy, so counts and shares are approximate.", "A shell's centre is the mean energy of the middle 80% of its filled states, over all its element's atoms, and its marks are the means around their 10% and 90% points. Its count includes its share of the bonds, so a formally empty shell has one too.", "The shares of the highest filled and the lowest empty state are means over any states that are degenerate with them. Those within 0.3 eV can differ, since a flatter band nearby can outweigh that state.", "The rest of the states lies in shells that aren't named, such as most elements' outer s, or in no orbital, as between the atoms. Most metals' empty p shells aren't projected on, so their neighbours' counts and shares take in part of that weight.", "The d shells of Ce and Nd are wide enough to take in part of the neighbours' states, so their weight in the filled states can be too high.", "These states are calculated without spin–orbit coupling, which would split Ce 4f.", "The remaining notes are on the crystal's structure and ground state.", "Nd is calculated as trivalent, with its 4f electrons held in the core, so their moment and levels are left out. Its PAW file is pslibrary's, regenerated with an added f projector that was set by agreement with VASP.", "r²SCAN leaves the 4f electron of trivalent Ce at the Fermi level, which can make an insulator a metal. A partly filled 4f shell has several states in r²SCAN, and a calculation can end in one that is up to 0.1 eV per atom above the lowest.", "Beside the open 4f shell of trivalent Ce, Eu or Yb, the gap in r²SCAN usually opens at the 4f levels, and was 4 to 8 times too narrow in our tests on five oxides.", "r²SCAN can choose the wrong magnetic order, or give one to a crystal that really has none."], "caution": "The crystal's structure or ground state is in some doubt; see the notes after the results.", "structure": {"cell": {"a": 7.542, "b": 4.093, "c": 15.646}, "sites": [["Ce", "4c", 0.1424, 0.25, 0.2059], ["Nd", "4c", 0.2639, 0.25, 0.9564], ["S", "4c", 0.0117, 0.25, 0.3918], ["S", "4c", 0.1485, 0.25, 0.7805], ["S", "4c", 0.3739, 0.25, 0.5674]], "relaxed_in": "r²SCAN", "starting_structure": "a guess, made by putting other elements into another crystal's structure, and relaxing or resizing it with learned potentials"}, "values": {"filled_shells": {"Ce 5d": {"electrons_per_atom": 1.7, "centre_eV": null, "lower_mark_eV": null, "upper_mark_eV": -2.2}, "Ce 4f": {"electrons_per_atom": 1.2, "centre_eV": -0.31, "lower_mark_eV": -2.5, "upper_mark_eV": 0.0}, "Nd 5d": {"electrons_per_atom": 1.8, "centre_eV": null, "lower_mark_eV": null, "upper_mark_eV": -2.0}, "S 3p": {"electrons_per_atom": 4.7, "centre_eV": -2.97, "lower_mark_eV": -4.4, "upper_mark_eV": -1.7}}, "shares_within_0.3_eV_of_the_valence_band_top_percent": {"Ce 4f": 96, "S 3p": 2, "Ce 5d": 2, "Nd 5d": 1}, "shares_within_0.3_eV_of_the_conduction_band_bottom_percent": {"Ce 5d": 36, "Nd 5d": 26, "Ce 4f": 25, "S 3p": 6, "the rest": 7}, "shares_of_the_highest_filled_state_percent": {"Ce 4f": 90, "S 3p": 7, "Ce 5d": 1, "Nd 5d": 1, "the rest": 1}, "shares_of_the_lowest_empty_state_percent": {"Ce 4f": 36, "Ce 5d": 28, "Nd 5d": 25, "S 3p": 5, "the rest": 6}, "other_spins_edge_below_the_valence_band_top_eV": 1.04, "other_spins_edge_above_the_conduction_band_bottom_eV": 0.08, "top_and_bottom_have_opposite_spins": false}, "ground_state": {"method": "r²SCAN", "program": "our DFT code", "energy_above_hull_meV_per_atom": 0, "magnetic_order_without_the_4f_moments_of_Nd": "ferromagnetic", "kind_of_order_is_decided_in_this_method": false}, "notes_on_the_results": {"notes": ["Part of Ce 5d lies far down, among the s bands, which pull its lower mark down to −12.3 eV, and can pull its centre too, which comes out at −4.34 eV, so neither is given as a value.", "Part of Nd 5d lies far down, among the s bands, which pull its lower mark down to −11.6 eV, and can pull its centre too, which comes out at −4.00 eV, so neither is given as a value.", "Energies are from the valence-band top, and states are counted down to −12 eV, or −17 for Ce 5d, Nd 5d and S 3p. A shell may have gaps between its marks, so its centre is a mean and needn't be a level. Weight in a distant band can pull a mark far out, and the centre too.", "The remaining notes are on the crystal's structure and ground state.", "Learned potentials relaxed some other structures of this formula and put them higher, and DFT didn't calculate them, so one may still be lower.", "The magnetic order is undecided, since the lowest states are too close to rank with confidence.", "The gap depends on the order: in r²SCAN and on the same k-points, another state, with opposed spins and no net moment, has a gap that is 0.09 eV wider."]}, "run_times": {"this_property": ["Our DFT code, r²SCAN single point with density of states (20 atoms, 84 k-points, 448-point k-mesh for the density of states, spin-polarised): 4.1 min on 16 vCPUs (AMD EPYC)."]}}